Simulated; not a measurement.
{"formula": "BiCuW2O8", "space_group": "P-1", "property": "orbital make-up of the electronic states", "method": {"name": "r²SCAN, with Löwdin's projections of the states", "program": "our DFT code", "known_error": "In our tests on 61 crystals, our DFT code and VASP agreed within 0.05 eV on a centre and 1 point on a share nine times in ten, but another choice of orbitals often changes a share by 10 to 60% of itself, and typically moves a centre by 0.1 eV, or by 0.3 for an early metal's d and 0.7 for a metal's p."}, "notes": ["Our DFT code projects the states on free atoms' orbitals, made orthogonal by Löwdin's method, and our own script averages over energy, so counts and shares are approximate.", "A shell's centre is the mean energy of the middle 80% of its filled states, over all its element's atoms, and its marks are the means around their 10% and 90% points. Its count includes its share of the bonds, so a formally empty shell has one too.", "What a shell has below the lowest energy that is counted, as in the 2s bands of N, O and F, is left out, so its count can be short.", "Energies are from the valence-band top, and states are counted down to −12 eV, or −17 for Bi 6s. A shell may have gaps between its marks, so its centre is a mean and needn't be a level. Weight in a distant band can pull a mark far out, and the centre too.", "The shares of the highest filled and the lowest empty state are means over any states that are degenerate with them. Those within 0.3 eV can differ, since a flatter band nearby can outweigh that state.", "The rest of the states lies in shells that aren't named, such as most elements' outer s, or in no orbital, as between the atoms. Most metals' empty p shells aren't projected on, so their neighbours' counts and shares take in part of that weight.", "These states are calculated without spin–orbit coupling, which would split Bi 6p and W 5d.", "The remaining notes are on the crystal's structure and ground state.", "A measured crystal that otherwise matches it is reported with a distortion to a lower symmetry, which the calculated one lacks.", "r²SCAN binds monovalent Cu in oxides too weakly against divalent Cu and the metal, by about 0.1 eV for each Cu atom in our test against measurement. So it makes Cu₂O unstable against CuO and Cu, though the real one is stable.", "r²SCAN puts Cu's and Ag's filled d levels too high, so such a compound's gap is typically 0.8 to 1.5 eV too narrow, and can close.", "With spin–orbit coupling a gap in r²SCAN is usually too narrow, so it needn't be nearer the real one than the gap without."], "structure": {"cell": {"a": 5.01, "b": 6.052, "c": 6.161, "alpha": 109.45, "beta": 92.08, "gamma": 112.49}, "sites": [["Bi", "1a", 0, 0, 0], ["Cu", "1f", 0.5, 0, 0.5], ["W", "2i", 0.2443, 0.4767, 0.6667], ["O", "2i", 0.0031, 0.254, 0.7759], ["O", "2i", 0.032, 0.6899, 0.6623], ["O", "2i", 0.4608, 0.2968, 0.5227], ["O", "2i", 0.4965, 0.7255, 0.9244]], "relaxed_in": "r²SCAN", "starting_structure": "a measured one from the Crystallography Open Database"}, "values": {"filled_shells": {"Bi 6s": {"electrons_per_atom": 1.8, "centre_eV": -9.83, "lower_mark_eV": -11.5, "upper_mark_eV": -2.5}, "Bi 6p": {"electrons_per_atom": 1.1, "centre_eV": -6.23, "lower_mark_eV": -7.8, "upper_mark_eV": -3.9}, "Cu 3d": {"electrons_per_atom": 9.6, "centre_eV": -0.77, "lower_mark_eV": -2.5, "upper_mark_eV": -0.3}, "W 5d": {"electrons_per_atom": 3.1, "centre_eV": -6.31, "lower_mark_eV": -7.8, "upper_mark_eV": -3.7}, "O 2p": {"electrons_per_atom": 4.9, "centre_eV": -4.86, "lower_mark_eV": -7.4, "upper_mark_eV": -3.0}}, "shares_within_0.3_eV_of_the_valence_band_top_percent": {"Cu 3d": 70, "O 2p": 13, "W 5d": 5, "the rest": 12}, "shares_within_0.3_eV_of_the_conduction_band_bottom_percent": {"W 5d": 59, "O 2p": 18, "Bi 6p": 14, "Cu 3d": 1, "the rest": 8}, "shares_of_the_highest_filled_state_percent": {"Cu 3d": 64, "O 2p": 18, "W 5d": 3, "Bi 6p": 1, "the rest": 14}, "shares_of_the_lowest_empty_state_percent": {"W 5d": 63, "Bi 6p": 14, "O 2p": 14, "the rest": 9}}, "ground_state": {"method": "r²SCAN", "program": "our DFT code", "energy_above_hull_meV_per_atom": 28, "magnetic_order": "none"}, "notes_on_the_results": {"notes": ["The remaining notes are on the crystal's structure and ground state.", "The crystal's relaxation began in space group P1 with 12 atoms in the primitive cell, and ended within 0.03 Å of the higher symmetry of space group P-1."]}, "run_times": {"this_property": ["Our DFT code, r²SCAN single point with density of states (12 atoms, 150 k-points, 1,320-point k-mesh for the density of states): 63 s on 16 vCPUs (AMD EPYC)."]}}